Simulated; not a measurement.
{"formula": "Y6Ni2Rh", "space_group": "Immm", "property": "electric field gradients and quadrupole couplings", "method": {"name": "r²SCAN", "program": "our DFT code", "known_error": "In our tests on 74 crystals, 83 quadrupole couplings of various elements lay typically 10% from the measured ones, and within 25% four times in five, though small ones can be far off."}, "notes": ["The gradients are for atoms at rest. Vzz is the tensor's principal value of largest size. A coupling is the size of eQVzz/h, for the isotope's tabulated quadrupole moment Q (Stone, IAEA, INDC(NDS)-0833, 2021). A site's number counts its element's sites in the structure's order."], "caution": "Some of these results are doubtful; see the notes after them.", "values": {"sites": {"Y1": {"Vzz_1e21_V_per_m2": 4.49, "asymmetry": 0.53}, "Y2": {"Vzz_1e21_V_per_m2": 4.13, "asymmetry": 0.54}, "Y3": {"Vzz_1e21_V_per_m2": -5.43, "asymmetry": 0.56}, "Ni1": {"Vzz_1e21_V_per_m2": 3.44, "asymmetry": 0.52, "Vzz_axis": "along c", "isotope": "61Ni", "quadrupole_coupling_size_MHz": 13.5, "highest_NQR_line_MHz": 7.03}, "Ni2": {"Vzz_1e21_V_per_m2": -4.07, "asymmetry": 0.87, "Vzz_axis": "along b", "isotope": "61Ni", "quadrupole_coupling_size_MHz": 15.9, "highest_NQR_line_MHz": 8.92}, "Rh1": {"Vzz_1e21_V_per_m2": -15.9, "asymmetry": 0.81}, "Rh2": {"Vzz_1e21_V_per_m2": -1.9, "asymmetry": 0.87}}}, "structure": {"cell": {"a": 9.505, "b": 9.539, "c": 9.461}, "sites": [["Y", "8l", 0, 0.3167, 0.26], ["Y", "8m", 0.1878, 0, 0.171], ["Y", "8n", 0.2606, 0.3264, 0], ["Ni", "4g", 0, 0.1648, 0], ["Ni", "4i", 0, 0, 0.383], ["Rh", "2b", 0, 0.5, 0.5], ["Rh", "2d", 0.5, 0, 0.5]], "relaxed_in": "r²SCAN", "starting_structure": "a calculated one from the Alexandria database"}, "ground_state": {"method": "r²SCAN", "program": "our DFT code", "energy_above_hull_meV_per_atom": 38, "magnetic_order": "none"}, "notes_on_the_results": {"notes": ["By Löwdin's projections, Ni1's d orbitals hold 8.90 electrons, and dxy + dx²−y² − (dxz + dyz)/2 − dz² is −0.03, with z along the axis of Vzz; Ni2's d orbitals hold 8.89 electrons, and dxy + dx²−y² − (dxz + dyz)/2 − dz² is −0.03, with z along the axis of Vzz. These counts move charge from anions to cations, so they compare only between sites with like neighbours, and to about 0.03 electron. A positive imbalance makes Vzz more positive, but uneven p orbitals, which aren't counted, often outweigh it.", "The gradient at Ni1 and Ni2 is less sure than the known error says. In our repeats of gradients over 0.3 × 10²¹ V/m² that passed our other checks, our DFT code's and VASP's sizes differed by over a quarter at 17 of 48 sites of Ni and 12 of 44 of Ir, against 4% of all others.", "At Y1, Y2, Y3, Rh1 and Rh2, a coarser mesh of k-points may change the gradient by up to a quarter, or by 0.04 × 10²¹ V/m² where it is small.", "Where the asymmetry is near 1, Vzz's sign and axis say little."]}, "run_times": {"this_property": ["Our DFT code, r²SCAN single point with electric field gradients, 2 runs (18 atoms): 21 s (6×6×6 k-mesh) and 44 s (500 k-points) on 16 vCPUs (AMD EPYC).", "Our DFT code, r²SCAN single point (18 atoms, 6×6×6 k-mesh): 15 s on 16 vCPUs (AMD EPYC).", "Together these used 21 vCPU-minutes."]}}